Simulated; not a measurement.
{"formula": "Ca5P3F", "space_group": "P6_3/mcm", "property": "Seebeck coefficient against doping and temperature", "of": {"carriers": "electrons"}, "method": {"name": "Boltzmann equation at a constant relaxation time, on r²SCAN's bands with spin–orbit coupling", "program": "The DFT code and BoltzTraP2 26.3.1", "known_error": "In our only tests with gaps over 1 eV in r²SCAN, on three oxides and TiCoSb, whose gaps reach 2.2 eV, it fell short of all 14 measured coefficients, typically by a third."}, "notes": ["BoltzTraP2 interpolated the bands from 64 k-points that symmetry leaves distinct, and misses further points near the edges by about 3 meV.", "Each mass is that of one parabolic band with as many electrons and the same conductivity or Seebeck coefficient. Those are of the electrons alone, and count the undoped crystal's own among them.", "The values without an axis are for grains of all orientations side by side.", "While one sign of carrier conducts, the coefficient depends on how the relaxation time changes with energy, and not on its length. The second set of values has scattering in proportion to the density of states, which in doped crystals missed measurements by more, nearly always falling short, and sometimes had the wrong sign.", "Doping only moves the Fermi level in the static crystal's bands, which is crude at 10²¹ per cm³. Phonon drag and polarons are left out, and whether the crystal can be so doped or so heated isn't calculated."], "caution": "Some of these results are doubtful; see the notes after them.", "structure": {"cell": {"a": 8.237, "c": 6.509}, "sites": [["Ca", "4d", "1/3", "2/3", 0], ["Ca", "6g", 0.2468, 0, 0.25], ["P", "6g", 0.6086, 0, 0.25], ["F", "2b", 0, 0, 0]], "relaxed_in": "r²SCAN", "starting_structure": "a calculated one from the Open Quantum Materials Database"}, "values": {"net_doping_per_cm3": [1e+18, 1e+19, 1e+20, 1e+21], "seebeck_coefficient_microvolt_per_K": {"300 K": [-638, -440, -246, -73], "600 K": [-715, -516, -319, -135], "900 K": [-458, -561, -367, -178]}, "seebeck_coefficient_with_scattering_by_density_of_states_microvolt_per_K": {"300 K": [-593, -396, -209, -73], "600 K": [-679, -491, -296, -114], "900 K": [555, -398, -334, -144]}, "seebeck_coefficient_by_axis_microvolt_per_K": {"a": {"300 K": [-606, -408, -214, -79], "600 K": [-716, -518, -324, -166], "900 K": [-434, -583, -392, -211]}, "c": {"300 K": [-660, -462, -266, -70], "600 K": [-714, -516, -317, -119], "900 K": [-472, -547, -353, -158]}}, "conductivity_over_relaxation_time_1e18_per_ohm_m_s": {"300 K": [0.019, 0.19, 1.8, 14], "600 K": [0.015, 0.15, 1.5, 13], "900 K": [0.017, 0.14, 1.3, 12]}, "conductivity_over_relaxation_time_by_axis_1e18_per_ohm_m_s": {"a": {"300 K": [0.011, 0.11, 1.0, 5.6], "600 K": [0.0078, 0.078, 0.76, 6.7], "900 K": [0.01, 0.075, 0.74, 7.3]}, "c": {"300 K": [0.034, 0.34, 3.4, 30], "600 K": [0.03, 0.3, 2.9, 26], "900 K": [0.032, 0.26, 2.5, 23]}}, "undoped_seebeck_coefficient_microvolt_per_K": {"600 K": 636, "900 K": 426}, "undoped_seebeck_coefficient_with_scattering_by_density_of_states_microvolt_per_K": {"600 K": 814, "900 K": 535}, "undoped_seebeck_coefficient_by_axis_microvolt_per_K": {"a": {"600 K": 683, "900 K": 448}, "c": {"600 K": 601, "900 K": 411}}, "undoped_conductivity_over_relaxation_time_1e18_per_ohm_m_s": {"600 K": 0.0005, "900 K": 0.022}, "undoped_conductivity_over_relaxation_time_by_axis_1e18_per_ohm_m_s": {"a": {"600 K": 0.00032, "900 K": 0.014}, "c": {"600 K": 0.00086, "900 K": 0.037}}, "undoped_carriers_of_each_sign_per_cm3": {"600 K": 3900000000000000.0, "900 K": 1.9e+17}, "fermi_level_above_the_conduction_band_bottom_eV": {"300 K": [-0.13, -0.07, -0.01, 0.09], "600 K": [-0.32, -0.2, -0.08, 0.08], "900 K": [-0.52, -0.35, -0.16, 0.05]}, "conductivity_mass_in_electron_masses": {"300 K": [1.5, 1.5, 1.6, 2.0], "600 K": [1.9, 1.9, 1.9, 2.1], "900 K": [2.1, 2.1, 2.1, 2.3]}, "seebeck_mass_in_electron_masses": {"300 K": [3.1, 3.1, 3.0, 2.5], "600 K": [2.8, 2.8, 2.8, 2.6], "900 K": [2.7, 2.7, 2.7, 2.6]}, "highest_power_factor_over_relaxation_time_1e10_W_per_m_K2_s": {"300 K": 13, "600 K": 25, "900 K": 40}, "doping_at_that_power_factor_per_cm3": {"300 K": 3e+20, "600 K": 7e+20, "900 K": 1e+21}, "seebeck_coefficient_at_that_power_factor_microvolt_per_K": {"300 K": -172, "600 K": -166, "900 K": -178}, "gap_of_these_bands_eV": 1.01}, "ground_state": {"method": "r²SCAN", "program": "dft", "energy_above_hull_meV_per_atom": 0, "magnetic_order": "none"}, "notes_on_the_results": {"notes": ["The undoped crystal's own electrons and holes change the coefficient by 10 μV/K or more up to 10¹⁸ per cm³ at 900 K, and the second set's often at heavier doping and lower temperature too. Those values hang on the gap, and on giving electrons and holes the same relaxation time. r²SCAN usually makes a gap too narrow. HSE06 gives these bands a gap of 1.33 eV.", "The bands have a gap of 1.01 eV, against a gap of 1.01 eV without spin–orbit coupling.", "Within 0.3 eV of their bottom, the conduction bands have minima at a point near k = (0.23, 0.23, 0) (6 valleys), at Γ (one valley, 0.03 eV higher), at Γ (one valley, 0.05 eV higher), at K (2 valleys, 0.13 eV higher) and further off at other points. Here k is in the reciprocal axes of the conventional cell. Valleys with a barrier of under 15 meV between them count as one.", "The undoped values hang on the gap, and the coefficient above all on the assumption that electrons and holes have the same relaxation time. At 600 K they hold only for a perfect crystal, since a real one's defects can outnumber so few carriers. At 600 K the coefficient can be tens of μV/K off, since the sums count no state over 18 kT from the Fermi level. At 300 K the gap is too wide for the sums to give them.", "The highest power factor is sought among the dopings of 10¹⁷ to 10²¹ per cm³ that give the coefficient the carriers' own sign, and leave the Fermi level within 0.5 eV of the gap. At 900 K it is still rising at one of those limits.", "The remaining notes are on the crystal's structure and ground state.", "At its size, the gap in r²SCAN is typically 20 to 40% too narrow, by our tests, and can be under half the real one."]}, "run_times": {"this_property": ["r²SCAN+SOC single point with band energies, 3 runs (18 atoms, 36 k-points): from 20 s (bands at 20 k-points) to 42 s (bands at 54 k-points) on 16 vCPUs (AMD EPYC), summing to 85 s.", "BoltzTraP2, band interpolation and Boltzmann transport (18 atoms, 10 bands, 64 irreducible k-points): 3 s on 4 vCPUs (AMD EPYC).", "BoltzTraP2, band interpolation and search for valleys (18 atoms, 10 bands, 64 irreducible k-points): 2 s on 4 vCPUs (AMD EPYC).", "Together these used 23 vCPU-minutes."]}}